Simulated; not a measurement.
{"formula": "Y12Co6Ge", "space_group": "Im-3", "property": "Bader charges", "method": {"name": "r²SCAN, with Bader's analysis of the density", "program": "our DFT code", "known_error": "In our tests on over 100 crystals, our DFT code's and VASP's mean charges of an element differed by 0.01 e in the median, and by about 0.3 e at most, in perchlorates, where our DFT code's match a calculation with all the electrons."}, "notes": ["A Bader charge is not an oxidation state: in a salt it's usually smaller, and in an alloy it also counts how the atoms share the space.", "Our own script averages the atoms' charges, and gives any maximum of the density on a bond between two like atoms of a non-metal or metalloid to those atoms.", "Electrons between the atoms, as in an electride, count as an atom's unless the density has a maximum there.", "The remaining notes are on the crystal's structure and ground state.", "r²SCAN puts the magnetic metals Cr, Fe and Co too low in energy beside many of their compounds, so one that has been made can seem unstable, most of all where that element is among its competing phases.", "r²SCAN can give a metal moments that are too large, or that the real one lacks, and can choose the wrong order."], "structure": {"cell": {"a": 9.659}, "sites": [["Y", "24g", 0, 0.1928, 0.3], ["Co", "12e", 0.1115, 0, 0.5], ["Ge", "2a", 0, 0, 0]], "relaxed_in": "r²SCAN", "starting_structure": "a calculated one from the Alexandria database"}, "values": {"mean_charges_e": {"Y": 1.24, "Co": -1.85, "Ge": -2.35}, "mean_basin_volumes_Å3": {"Y": 19.8, "Co": 25.8, "Ge": 43.2}, "electrons_outside_the_atoms_per_formula_unit": 1.46}, "ground_state": {"method": "r²SCAN", "program": "our DFT code", "energy_above_hull_meV_per_atom": 42, "magnetic_order": "ferrimagnetic"}, "notes_on_the_results": {"notes": ["The density has maxima away from the nuclei, whose 1.46 electrons per formula unit belong to no atom.", "The basins leave out 3% of the cell, where the density is under 0.001 electrons per bohr³ or belongs to no atom."]}, "run_times": {"this_property": ["Our DFT code, r²SCAN single point with Bader charges (19 atoms, 6×6×6 k-mesh, spin-polarised): 84 s on 16 vCPUs (AMD EPYC)."]}}